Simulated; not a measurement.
{"series": "Mo adatoms on metals' close-packed faces", "what_changes": "the substrate's metal", "about": "These values are gathered from the members' own records, and the series may have further members that aren't given here. A pair of members is compared in the methods that have both. The methods disagree on it if two put it in opposite orders, each by more than any stated margin, and it's otherwise too close to tell if one is within that margin. Signs are counted likewise. A percentage is null where the mean size is within the margin. Agreement between methods doesn't show that they're right.", "quantities": [{"quantity": "barrier for hopping, in the easiest direction, in eV", "methods_and_checks": ["Plane-wave PAW in the DFT code. Sites and paths were searched on a learned potential that was corrected to each member's first method, and were converged in every semilocal one, while any hybrid's values are single points. A barrier for hopping is the highest saddle on the lowest route that was found from the adatom's lowest site to a copy of it, less that site's energy. On flat faces, mostly of metals, r²SCAN+rVV10's barriers have a median error of 26% against 87 measurements, which misses our mark of 20%."], "members": [{"member": "Mg(0001)", "r²SCAN+rVV10": 0.019, "PBEsol": 0.054, "RPBE": 0.033}, {"member": "Al(111)", "note": "Its own record lists a doubt.", "r²SCAN+rVV10": 0.107, "PBEsol": 0.196, "RPBE": 0.224}, {"member": "Ti(0001)", "note": "Its own record lists a doubt.", "PBEsol": 0.229, "r²SCAN+rVV10": 0.05, "RPBE": 0.152}, {"member": "Co(0001)", "note": "Its own record lists a doubt.", "RPBE": 0.306, "r²SCAN+rVV10": 0.231}, {"member": "fcc Co(111)", "RPBE": 0.343, "r²SCAN+rVV10": 0.262}, {"member": "Cu(111)", "r²SCAN+rVV10": 0.021, "PBEsol": 0.021, "RPBE": 0.019}, {"member": "Zn(0001)", "note": "Its own record lists a doubt.", "r²SCAN+rVV10": 0.502, "PBEsol": 0.924, "RPBE": 0.828}, {"member": "Zr(0001)", "note": "Its own record lists a doubt.", "PBEsol": 0.416, "r²SCAN+rVV10": 0.158, "RPBE": 0.34}, {"member": "Ru(0001)", "r²SCAN+rVV10": 0.6, "PBEsol": 0.594, "RPBE": 0.557}, {"member": "Rh(111)", "note": "Its own record lists a doubt.", "PBEsol": 0.448, "r²SCAN+rVV10": 0.437, "RPBE": 0.419}, {"member": "Pd(111)", "note": "Its own record lists a doubt.", "PBEsol": 0.103, "r²SCAN+rVV10": 0.079, "RPBE": 0.072}, {"member": "Ag(111)", "r²SCAN+rVV10": 0.035, "PBEsol": 0.037, "RPBE": 0.027}, {"member": "Hf(0001)", "note": "Its own record lists a doubt.", "PBEsol": 0.288, "r²SCAN+rVV10": 0.069, "RPBE": 0.113}, {"member": "Re(0001)", "r²SCAN+rVV10": 0.308, "PBEsol": 0.33, "RPBE": 0.31}, {"member": "Os(0001)", "r²SCAN+rVV10": 0.617, "PBEsol": 0.618, "RPBE": 0.582}, {"member": "Ir(111)", "r²SCAN+rVV10": 0.575, "PBEsol": 0.589, "RPBE": 0.558}, {"member": "Pt(111)", "note": "Its own record lists a doubt.", "r²SCAN+rVV10": 0.416, "PBEsol": 0.427, "RPBE": 0.404}, {"member": "Au(111)", "r²SCAN+rVV10": 0.059, "PBEsol": 0.065, "RPBE": 0.044}], "agreement": {"margin": 0.02, "RPBE against r²SCAN+rVV10": {"on_each_member's_sign": {"agree": 16, "disagree": 0, "too_close_to_tell": 2}, "on_each_pair's_order": {"agree": 130, "disagree": 7, "too_close_to_tell": 16}, "mean_difference": 0.0437, "mean_absolute_difference_as_percent_of_the_mean_size": 24.2, "mean_absolute_difference_in_changes_between_members_as_percent_of_their_mean_size": 37.5}, "PBEsol against r²SCAN+rVV10": {"on_each_member's_sign": {"agree": 15, "disagree": 0, "too_close_to_tell": 1}, "on_each_pair's_order": {"agree": 100, "disagree": 7, "too_close_to_tell": 13}, "mean_difference": 0.0804, "mean_absolute_difference_as_percent_of_the_mean_size": 32.1, "mean_absolute_difference_in_changes_between_members_as_percent_of_their_mean_size": 45.9}}}, {"quantity": "barrier for exchange with a surface atom, in eV", "methods_and_checks": ["Plane-wave PAW in the DFT code. Sites and paths were searched on a learned potential that was corrected to each member's first method, and were converged in every semilocal one, while any hybrid's values are single points. In an exchange the adatom takes a surface atom's place, and that atom becomes the adatom. On flat faces, mostly of metals, r²SCAN+rVV10's barriers have a median error of 26% against 87 measurements, which misses our mark of 20%."], "members": [{"member": "Mg(0001)", "PBEsol": 0.153}, {"member": "Al(111)", "note": "Its own record lists a doubt.", "r²SCAN+rVV10": 0.634, "PBEsol": 0.15, "RPBE": 0.136}, {"member": "Ti(0001)", "note": "Its own record lists a doubt.", "PBEsol": 0.584, "RPBE": 0.975}, {"member": "Zr(0001)", "note": "Its own record lists a doubt.", "PBEsol": 0.321, "r²SCAN+rVV10": 0.481, "RPBE": 0.502}, {"member": "Au(111)", "r²SCAN+rVV10": 0.681, "PBEsol": 0.609, "RPBE": 0.32}], "agreement": {"margin": 0.02, "all methods": {"on_each_member's_sign": {"agree": 4, "disagree": 0}, "on_each_pair's_order": {"agree": 3, "disagree": 3}}, "RPBE against PBEsol": {"on_each_member's_sign": {"agree": 4, "disagree": 0}, "on_each_pair's_order": {"agree": 4, "disagree": 2}, "mean_difference": 0.0673, "mean_absolute_difference_as_percent_of_the_mean_size": 52.6, "mean_absolute_difference_in_changes_between_members_as_percent_of_their_mean_size": 136.3}, "r²SCAN+rVV10 against PBEsol": {"on_each_member's_sign": {"agree": 3, "disagree": 0}, "on_each_pair's_order": {"agree": 2, "disagree": 1}, "mean_difference": 0.239, "mean_absolute_difference_as_percent_of_the_mean_size": 66.3, "mean_absolute_difference_in_changes_between_members_as_percent_of_their_mean_size": 89.8}}}, {"quantity": "adsorption energy, in eV", "methods_and_checks": ["Plane-wave PAW in the DFT code. Sites and paths were searched on a learned potential that was corrected to each member's first method, and were converged in every semilocal one, while any hybrid's values are single points. An adsorption energy is from the clean slab and the free atom, and is negative where the atom binds. Against 26 measured adsorption energies of metal atoms, nearly all on metals, r²SCAN+rVV10's median error is 26% (0.53 eV; always guessing the measured median gives 15%), and it binds too strongly in 21. That misses our mark of 10%."], "members": [{"member": "Mg(0001)", "r²SCAN+rVV10": -1.769, "PBEsol": -2.081, "RPBE": -1.545}, {"member": "Al(111)", "note": "Its own record lists a doubt.", "r²SCAN+rVV10": -2.589, "PBEsol": -3.653, "RPBE": -2.657}, {"member": "Ti(0001)", "note": "Its own record lists a doubt.", "PBEsol": -5.595, "r²SCAN+rVV10": -4.05, "RPBE": -4.192}, {"member": "Co(0001)", "note": "Its own record lists a doubt.", "RPBE": -3.409, "r²SCAN+rVV10": -3.387}, {"member": "fcc Co(111)", "RPBE": -3.524, "r²SCAN+rVV10": -3.59}, {"member": "Cu(111)", "r²SCAN+rVV10": -2.536, "PBEsol": -2.866, "RPBE": -2.032}, {"member": "Zn(0001)", "note": "Its own record lists a doubt.", "r²SCAN+rVV10": -1.998, "PBEsol": -2.995, "RPBE": -2.132}, {"member": "Zr(0001)", "note": "Its own record lists a doubt.", "PBEsol": -5.189, "r²SCAN+rVV10": -3.79, "RPBE": -3.891}, {"member": "Ru(0001)", "r²SCAN+rVV10": -5.057, "PBEsol": -6.111, "RPBE": -4.798}, {"member": "Rh(111)", "note": "Its own record lists a doubt.", "PBEsol": -5.668, "r²SCAN+rVV10": -4.524, "RPBE": -4.334}, {"member": "Pd(111)", "note": "Its own record lists a doubt.", "PBEsol": -4.704, "r²SCAN+rVV10": -3.509, "RPBE": -3.292}, {"member": "Ag(111)", "r²SCAN+rVV10": -1.944, "PBEsol": -2.243, "RPBE": -1.437}, {"member": "Hf(0001)", "note": "Its own record lists a doubt.", "PBEsol": -4.921, "r²SCAN+rVV10": -3.94, "RPBE": -3.649}, {"member": "Re(0001)", "r²SCAN+rVV10": -4.732, "PBEsol": -5.744, "RPBE": -4.492}, {"member": "Os(0001)", "r²SCAN+rVV10": -5.244, "PBEsol": -6.25, "RPBE": -4.995}, {"member": "Ir(111)", "r²SCAN+rVV10": -4.831, "PBEsol": -5.839, "RPBE": -4.587}, {"member": "Pt(111)", "note": "Its own record lists a doubt.", "r²SCAN+rVV10": -4.503, "PBEsol": -5.442, "RPBE": -4.302}, {"member": "Au(111)", "r²SCAN+rVV10": -2.52, "PBEsol": -2.915, "RPBE": -2.026}], "agreement": {"margin": 0.02, "all methods": {"on_each_member's_sign": {"agree": 18, "disagree": 0}, "on_each_pair's_order": {"agree": 146, "disagree": 6, "too_close_to_tell": 1}}, "RPBE against r²SCAN+rVV10": {"on_each_member's_sign": {"agree": 18, "disagree": 0}, "on_each_pair's_order": {"agree": 147, "disagree": 5, "too_close_to_tell": 1}, "mean_difference": 0.179, "mean_absolute_difference_as_percent_of_the_mean_size": 6.4, "mean_absolute_difference_in_changes_between_members_as_percent_of_their_mean_size": 18.0}, "PBEsol against r²SCAN+rVV10": {"on_each_member's_sign": {"agree": 16, "disagree": 0}, "on_each_pair's_order": {"agree": 115, "disagree": 4, "too_close_to_tell": 1}, "mean_difference": -0.917, "mean_absolute_difference_as_percent_of_the_mean_size": 25.5, "mean_absolute_difference_in_changes_between_members_as_percent_of_their_mean_size": 29.8}}}]}